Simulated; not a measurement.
{"formula": "Ag3Zn", "space_group": "I4/mmm", "property": "Bader charges", "method": {"name": "r²SCAN, with Bader's analysis of the density", "program": "our DFT code", "known_error": "In our tests on over 100 crystals, our DFT code's and VASP's mean charges of an element differed by 0.01 e in the median, and by about 0.3 e at most, in perchlorates, where our DFT code's match a calculation with all the electrons."}, "notes": ["A Bader charge is not an oxidation state: in a salt it's usually smaller, and in an alloy it also counts how the atoms share the space.", "Our own script averages the atoms' charges, and gives any maximum of the density on a bond between two like atoms of a non-metal or metalloid to those atoms.", "Electrons between the atoms, as in an electride, count as an atom's unless the density has a maximum there."], "structure": {"cell": {"a": 4.029, "c": 8.117}, "sites": [["Ag", "2a", 0, 0, 0], ["Ag", "4d", 0, 0.5, 0.25], ["Zn", "2b", 0, 0, 0.5]], "relaxed_in": "r²SCAN", "starting_structure": "a calculated one from the Materials Project"}, "values": {"mean_charges_e": {"Ag": -0.11, "Zn": 0.33}, "mean_basin_volumes_Å3": {"Ag": 17.4, "Zn": 13.8}}, "ground_state": {"method": "r²SCAN", "program": "our DFT code", "energy_above_hull_meV_per_atom": 18, "magnetic_order": "none"}, "run_times": {"this_property": ["Our DFT code, r²SCAN single point with Bader charges (4 atoms, 3,200 k-points): 31 s on 4 vCPUs (Intel Xeon)."]}}